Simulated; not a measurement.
{"formula": "Na3Nd2SmTe6", "space_group": "C2/m", "property": "refractive index and optical absorption", "method": {"name": "r²SCAN+rVV10 by independent particles, moved to HSE06's gap, without excitons, local fields, phonons or spin–orbit coupling", "program": "our DFT code", "known_error": "We have no test with 4f electrons held in the core, and in our tests on 54 other crystals with direct gaps over 1.2 eV, it missed the refractive index measured below the gap by 3% on average."}, "notes": ["If p, d or f levels of Te form a band edge, spin–orbit coupling mixes them, which can brighten a weak or forbidden transition, though not one that parity forbids. The 4f electrons of Nd and Sm are held in the core, so every transition from or to them is missing, and the real crystal can absorb light below these onsets.", "The onsets share the error of HSE06's gap. In our tests on six semiconductors with 4f electrons in the core, HSE06's gap was narrower than the measured one, mostly an edge of absorption, by 0.35 eV on average and by up to 0.6.", "Coordinates of k are in the reciprocal axes of the conventional cell.", "The remaining notes are on the crystal's structure and ground state.", "Nd and Sm are calculated as trivalent, with their 4f electrons held in the core, so those moments and levels are left out. Their PAW files are pslibrary's, regenerated with an added f projector that was set by agreement with VASP.", "Sm's empty 4f level may really lie below the conduction band, and narrow the gap.", "The gap in r²SCAN+rVV10 is typically 20 to 30% too narrow, by our tests.", "With spin–orbit coupling a gap in r²SCAN+rVV10 is usually too narrow, so it needn't be nearer the real one than the gap without.", "The ground state's values with spin–orbit coupling are our DFT code's without it, plus the changes that VASP finds in r²SCAN, since our DFT code can't add it with our PAW files that hold 4f electrons in the core."], "caution": "Some of these results are doubtful; see the notes after them.", "structure": {"cell": {"a": 7.792, "b": 13.493, "c": 7.876, "beta": 109.25}, "sites": [["Na", "2a", 0, 0, 0], ["Na", "4g", 0, 0.3324, 0], ["Nd", "4h", 0, 0.1666, 0.5], ["Sm", "2d", 0, 0.5, 0.5], ["Te", "4i", 0.2505, 0, 0.7421], ["Te", "8j", 0.2459, 0.3349, 0.7422]], "relaxed_in": "r²SCAN+rVV10", "starting_structure": "a calculated one from the Alexandria database"}, "values": {"refractive_index_at_long_wavelengths": 2.65, "electronic_permittivity": 7.01, "refractive_index_at_589_nm": 3.05, "refractive_index_at_589_nm_by_polarisation": {"perpendicular to the ab plane": 2.82, "along b": 3.15, "along a": 3.15}, "birefringence_at_long_wavelengths": 0.173, "birefringence_at_589_nm": 0.327, "abbe_number": null, "onset_of_direct_absorption_at_1_per_μm_eV": 2.68, "onset_above_band_gap_eV": 0.98, "onset_of_direct_absorption_at_10_per_μm_eV": 2.75, "direct_absorption_at_589_nm_per_μm": 0, "efficiency_of_an_ideal_solar_cell_0.5_μm_thick_by_direct_absorption_percent": 5.4}, "ground_state": {"method": "r²SCAN+rVV10", "program": "our DFT code", "energy_above_hull_meV_per_atom": 0, "magnetic_order_without_4f_moments": "none"}, "notes_on_the_results": {"notes": ["Every transition is moved up by 0.37 eV, which makes the least direct gap 2.28 eV, as in HSE06. The band gap in HSE06 is 1.71 eV, and without phonons nothing is absorbed between the two.", "The transition across r²SCAN+rVV10's least direct gap, at a point near k = (0, 0.78, 0), is forbidden or nearly so: its Kane energy 2|p|²/m is under 0.01 eV. The first transition at that point whose mean Kane energy is 1 eV or more lies 0.57 eV higher.", "Direct absorption that is under 1 per μm, but can still matter in a thick piece, begins at the least direct gap of 2.28 eV.", "The polarisations' onsets lie close together: their spread, from where one reaches 1 per μm to where all do, is 0.05 eV.", "Up to 9 eV, the mean ε₂, smoothed by 0.1 eV, has peaks of 15 at 3.0 eV and 11 at 5.2 eV.", "The mean index rises by 0.6043 from 656 to 486 nm, for an Abbe number of 3.4, which doesn't count, since the crystal absorbs at or near those wavelengths.", "Sunlight (AM1.5G) offers 22.2 mA/cm² above the band gap of 1.71 eV, of which a film 500 nm thick on a mirror, with no reflection at its front, absorbs 4.3 by direct transitions. With only the radiative loss of a perfect absorber with that gap, a film's efficiency would be 5.4%. With so indirect a gap a real film also absorbs with a phonon's help, as silicon does, and could be far more efficient.", "Spin–orbit coupling, which is left out, narrows the least direct gap by an estimated 0.13 eV, and may move the onsets by as much.", "The remaining notes are on the crystal's structure and ground state.", "The ground state's band edges weren't searched for again with spin–orbit coupling, so its gap with that may be too wide."]}, "run_times": {"this_property": ["Our DFT code, HSE06 single point with band energies (12 atoms, 36 k-points, bands at 6 k-points): 4.7 min on 16 vCPUs (Intel Xeon).", "Our DFT code, r²SCAN+rVV10 single point with independent-particle optics (12 atoms, 45 k-points, 161 bands, k·p interpolation between the k-points): 72 s on 4 vCPUs (AMD EPYC).", "Our DFT code, r²SCAN+rVV10 single point with independent-particle optics (12 atoms, 45 k-points, 1 k-point for the optics, 39 empty bands): 24 s on 4 vCPUs (AMD EPYC).", "Together these used 82 vCPU-minutes."]}}